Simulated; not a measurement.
{"formula": "Sc2Zn5Sn", "space_group": "Cmcm", "property": "relaxed structure and formation energy", "method": {"name": "r²SCAN", "program": "dft", "known_error": "On alloys and other crystals with few anions or none in our tests, it missed measured formation enthalpies by 0.05 eV per atom and volumes by 1.5% on average. Its competing phases and elements may have used any of our builds. Put on one zero, their energies agreed within 0.13 meV per atom in nine of ten, but about one magnetic run in fifty ended in another state."}, "notes": ["A learned potential took the relaxation's first steps, and DFT finished it. No distortion of lower symmetry was looked for, except any that an order of spins or orbitals brings, so the crystal may be unstable against one.", "The values with spin–orbit coupling rest on a further run, with no atom moved. All the others leave it out.", "The hull is built from a list of measured and predicted phases of these elements, in the same method. Most of those were relaxed by a learned potential and then loosely by DFT, which in a few left the potential's cell as it was.", "In our tests the cohesive energies of 22 transition metals missed by 0.4 eV per atom on average, and a compound carries its elements' errors in proportion.", "The states at the Fermi level are averaged over about 0.1 eV.", "A label such as Sc1 counts that element's sites, in the structure's order.", "The formation energy is relative to hcp Sc (ferromagnetic in r²SCAN, unlike the real metal; the moments lower that metal by about 40 meV per Sc atom), hcp Zn and grey Sn.", "Our list of phases has no other structure of this formula, so none was compared.", "r²SCAN puts grey tin, the reference for Sn, about 0.1 eV per atom too far below white tin, the metal (against the real difference in Mehl et al., arXiv:2010.07168). So a metal's formation energy can be about 0.1 eV too high for each Sn atom, as our fit to measured intermetallics also finds, with a wide scatter. That changes its energy above the hull only where elemental Sn is a competing phase."], "structure": {"cell": {"a": 4.116, "b": 15.678, "c": 8.812}, "sites": [["Sc", "4a", 0, 0, 0], ["Sc", "4c", 0, 0.1965, 0.25], ["Zn", "4c", 0, 0.3813, 0.25], ["Zn", "8f", 0, 0.1922, 0.6064], ["Zn", "8f", 0, 0.3486, 0.5242], ["Sn", "4c", 0, 0.545, 0.25]], "relaxed_in": "r²SCAN", "before_relaxation": {"source": "a calculated one from the Alexandria database", "space_group": "Cmcm", "cell": {"a": 4.117, "b": 15.869, "c": 8.941}, "sites": [["Sc", "4a", 0, 0, 0], ["Sc", "4c", 0, 0.1936, 0.25], ["Zn", "4c", 0, 0.3786, 0.25], ["Zn", "8f", 0, 0.1957, 0.605], ["Zn", "8f", 0, 0.3521, 0.5256], ["Sn", "4c", 0, 0.5418, 0.25]]}}, "values": {"formation_energy_eV_per_atom": -0.373, "energy_above_hull_meV_per_atom": 12, "cohesive_energy_eV_per_atom": 2.71, "band_gap_eV": 0.0, "states_at_fermi_level_per_eV_per_atom": 0.35, "unenhanced_sommerfeld_coefficient_mJ_per_K2_per_mol_of_atoms": 0.83, "density_g_per_cm3": 6.25, "volume_Å3_per_atom": 17.77, "magnetic_order": "none", "formation_energy_with_spin_orbit_eV_per_atom": -0.374, "band_gap_with_spin_orbit_eV": 0.0, "states_at_fermi_level_with_spin_orbit_per_eV_per_atom": 0.35, "dimensions_of_bonding": 3, "is_polar": false, "nearest_neighbours_Å": {"Zn–Zn": 2.44, "Zn–Sn": 2.57, "Sc–Zn": 2.9, "Sc–Sn": 3.1}, "neighbours": {"Sc1": "4 Sn at 3.10 Å and 10 Zn (4 at 3.15, 2 at 3.16 and 4 at 3.54 Å)", "Sc2": "11 Zn at 2.90 to 3.14 Å and 2 Sn at 3.14 Å", "Zn1": "6 Zn (2 at 2.47 and 4 at 2.68 Å), 1 Sn at 2.57 Å and 5 Sc (1 at 2.90 and 4 at 3.54 Å)", "Zn2": "6 Zn at 2.44 to 2.68 Å and 4 Sc (2 at 2.98, 1 at 3.14 and 1 at 3.16 Å)", "Zn3": "4 Zn (2 at 2.44, 1 at 2.47 and 1 at 2.56 Å), 1 Sn at 2.60 Å and 4 Sc (2 at 2.95 and 2 at 3.15 Å)", "Sn": "3 Zn (1 at 2.57 and 2 at 2.60 Å) and 6 Sc (4 at 3.10 and 2 at 3.14 Å)"}, "shortest_distances_of_other_pairs_Å": {"Sc–Sc": 3.79}, "lowest_mixture_of_other_formulas": [{"formula": "ScZnSn", "space_group": "P6_3/mmc", "share_of_atoms": 0.375, "formation_energy_eV_per_atom": -0.508, "structure_is_by_analogy": true}, {"formula": "ScZn3", "space_group": "Pnma", "share_of_atoms": 0.312, "formation_energy_eV_per_atom": -0.359, "structure_is_by_analogy": true}, {"formula": "Sc3Zn17", "space_group": "Im-3", "share_of_atoms": 0.312, "formation_energy_eV_per_atom": -0.263, "structure_is_from": "the Materials Project"}], "energy_above_that_mixture_meV_per_atom": 12}, "notes_on_the_results": {"notes": ["No lower state came from starting with parallel or opposed spins."]}, "run_times": {"relaxation_and_ground_state": ["The learned potential PET-MAD, first guess at the structure, which DFT may not use (16 atoms): 12 s on 4 vCPUs (Intel Xeon).", "r²SCAN single point, 3 runs (16 atoms): from 14 s (108 k-points, light settings) to 22 s (40 k-points, spin-polarised) on 4 vCPUs (AMD EPYC), summing to 54 s.", "r²SCAN single point, 9 runs: from 10 s to 29 s (both of those: 16 atoms, 108 k-points, spin-polarised, light settings) on 16 vCPUs, summing to 2.5 min.", "r²SCAN relaxation, 2 runs (16 atoms): 18 s (144 k-points, 5 steps) and 19 s (400 k-points, 3 steps) on 16 vCPUs (AMD EPYC).", "r²SCAN single point with band energies (16 atoms, 192 k-points, bands at 168 k-points): 18 s on 16 vCPUs (AMD EPYC).", "r²SCAN single point with density of states (16 atoms, 80 k-points, 640-point k-mesh for the density of states): 17 s on 16 vCPUs (AMD EPYC).", "r²SCAN+SOC single point with density of states (16 atoms, 80 k-points, 640-point k-mesh for the density of states): 47 s on 16 vCPUs (AMD EPYC).", "Together these used 75 vCPU-minutes."]}}